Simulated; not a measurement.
{"formula": "SnNb6S8", "space_group": "P-3", "property": "band gap", "method": {"name": "HSE06, without phonons or spin–orbit coupling, but for the values that name the coupling", "program": "dft", "known_error": "In our tests HSE06 closed several narrow gaps, of up to 0.3 eV, and an optical one of 0.75 eV. A zero can also be false where the real crystal has a lower symmetry."}, "notes": ["The calculation keeps the crystal's symmetry, so it could miss a gap that needs orbitals or charges to order, or atoms to pair."], "structure": {"cell": {"a": 9.639, "c": 3.384}, "sites": [["Sn", "1a", 0, 0, 0], ["Nb", "6g", 0.1103, 0.4866, 0.249], ["S", "2d", "1/3", "2/3", 0.7494], ["S", "6g", 0.0562, 0.7146, 0.2509]], "relaxed_in": "r²SCAN", "starting_structure": "a calculated one from the Materials Project"}, "values": {"band_gap_eV": 0.0, "band_gap_with_spin_orbit_eV": 0.0}, "ground_state": {"method": "r²SCAN", "program": "dft", "energy_above_hull_meV_per_atom": 50, "band_gap_eV": 0.0, "band_gap_with_spin_orbit_eV": 0.0, "magnetic_order": "none"}, "notes_on_the_results": {"notes": ["When HSE06 is made self-consistent with spin–orbit coupling, there is still no gap."]}, "run_times": {"this_property": ["HSE06 single point with band energies (15 atoms, 81 k-points, bands at 8 k-points): 54 s on 16 vCPUs (AMD EPYC).", "HSE06 single point (15 atoms, 81 k-points): 22 s on 16 vCPUs (AMD EPYC).", "r²SCAN+SOC single point with band energies (15 atoms, 96 k-points, with a search for the band edges over many further k-points): 18 s on 16 vCPUs (AMD EPYC).", "HSE06+SOC single point with band energies (15 atoms, 81 k-points, bands at 4 k-points): 4.0 min on 32 vCPUs (AMD EPYC).", "Together these used 2.6 vCPU-hours."]}}